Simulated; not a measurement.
{"formula": "Hf0.75Cr0.25N", "space_group": "Fm-3m", "property": "random alloy", "of": {"alloy": "Hf1-xCrxN", "x": 0.25}, "method": {"name": "r²SCAN on a special quasirandom cell of 64 atoms, at 0 K and without the entropy of mixing", "program": "The DFT code, and icet 4.0 for the arrangement", "known_error": "We have no test on such alloys, and in our tests on eight alloys of two metals, the mixing energy missed the measured or fitted one by 17 meV per atom on average, and by 48 in Cu–Au."}, "notes": ["The cell's spins were started in the antiferromagnetic order that was found for CrN. No other start was tried, so a lower state may exist, and a real alloy's spins may be disordered. The mixing energy is taken from each end member's own lowest state, which for HfN has no moments.", "In our tests on metals, r²SCAN made strong magnets' moments 14% too large on average, and gave moments to many that have no magnetic order, which can also shift a mixing energy.", "Without a U, r²SCAN's gap in a compound with moments on an open d shell can be several times too narrow, or missing.", "The distances are means over each shared site's 6 nearest atoms."], "values": {"mixing_energy_meV_per_atom": 57.6, "interaction_parameter_eV_per_shared_site": 0.615, "formation_energy_eV_per_atom": -1.567, "net_spin_moment_μB_per_atom": null, "mean_sizes_of_spin_moments_in_atomic_spheres_μB": {"Cr": 2.42}, "density_g_per_cm3": 12.07, "volume_Å3_per_atom": 11.07, "volume_above_vegards_law_percent": 1.9, "mean_nearest_neighbour_distances_Å": {"Hf–N": 2.24, "Cr–N": 2.19}}, "structure": {"cell": {"a": 4.457}, "sites": [[{"Hf": 0.75, "Cr": 0.25}, "4a", 0, 0, 0], ["N", "4b", 0.5, 0.5, 0.5]], "relaxed_in": "r²SCAN", "starting_structure": "one between the relaxed HfN and CrN, both begun in the structure of HfN, which is a measured one from the Crystallography Open Database"}, "ground_state": {"method": "r²SCAN", "program": "dft", "energy_above_hull_meV_per_atom": 88}, "notes_on_the_results": {"notes": ["The cell has no gap in r²SCAN, so HSE06 wasn't run.", "Among measured and predicted phases the hull is of Hf7N8 (P-1), CrN (Fm-3m) and Cr, and lies 30 meV per atom below the end members in this structure, from which the mixing energy is taken.", "The mixing energy takes the end members on the cell's own k-points, and would be 56.9 meV per atom with them on their usual meshes. In our tests on small cells of metals, the k-points left errors of up to 4 meV per atom in the mixing energy.", "The structure is the supercell's average, in HfN's symmetry, and the atoms lie up to 0.13 Å from its sites. A learned potential took the relaxation's first steps, and DFT finished it.", "The formation energy is relative to antiferromagnetic bcc Cr, hcp Hf and N₂ molecules.", "The cell's net moment of 0.02 μB per atom doesn't count as a value, since it may depend on this one arrangement, and on how its spins were started."]}, "run_times": {"this_property": ["r²SCAN single point, 4 runs (2 atoms): from 2 s (13×13×13 k-mesh, light settings) to 3 s (13×13×13 k-mesh, spin-polarised, light settings) on 4 vCPUs, summing to 10 s.", "r²SCAN relaxation, 2 runs (2 atoms): 6 s (21×21×21 k-mesh, 2 steps) and 7 s (16×16×16 k-mesh, 5 steps) on 4 vCPUs (Intel Xeon).", "r²SCAN single point with band energies (2 atoms, 12×12×12 k-mesh, bands at 298 k-points): 8 s on 4 vCPUs (Intel Xeon Platinum 8259CL).", "r²SCAN single point with density of states (2 atoms, 18×18×18 k-mesh): 8 s on 4 vCPUs (Intel Xeon Platinum 8175M).", "r²SCAN+SOC single point with density of states (2 atoms, 18×18×18 k-mesh): 8 s on 4 vCPUs (AMD EPYC 9R45).", "The learned potential PET-OMat, first guess at the structure, which DFT may not use (2 atoms): 5 s on 4 vCPUs (AMD EPYC).", "r²SCAN single point, 17 runs: from 3 s (2 atoms, 8×8×8 k-mesh, spin-polarised) to 20 s (8 atoms, 864 k-points, spin-polarised) on 4 vCPUs (Intel Xeon), summing to 2.1 min.", "r²SCAN single point, 4 runs (spin-polarised): from 7 s (8 atoms, 1,024 k-points, light settings) to 12 min (64 atoms, 128 k-points) on 16 vCPUs (Intel Xeon), summing to 12 min.", "r²SCAN relaxation, 7 runs (spin-polarised): from 6 s (2 atoms, 17×17×17 k-mesh, 6 steps) to 10 s (2 atoms, 13×13×13 k-mesh, 6 steps) on 4 vCPUs (Intel Xeon), summing to 54 s.", "r²SCAN relaxation, 4 runs (spin-polarised): from 7 s (8 atoms, 240 k-points, 8 steps) to 17 min (64 atoms, 54 k-points, 7 steps) on 16 vCPUs (Intel Xeon), summing to 17 min.", "r²SCAN single point with band energies (8 atoms, 864 k-points, bands at 301 k-points, spin-polarised): 8 s on 16 vCPUs (Intel Xeon).", "r²SCAN single point with band energies, 2 runs (8 atoms, 864 k-points, spin-polarised): 16 s (bands at 10 k-points) and 17 s (bands at 24 k-points) on 4 vCPUs (Intel Xeon).", "The learned potential PET-OMat, relaxations of the shaken end members, with the choice of their supercell (64 atoms): 13 s on 4 vCPUs (AMD EPYC).", "icet and the learned potential PET-OMat, search for a special quasirandom structure, and its relaxation to start DFT from (64 atoms): 20 s on 4 vCPUs (AMD EPYC).", "Together these used 8.1 vCPU-hours.", "Of these, the runs added for a random alloy's supercell (methods run: r²SCAN, a learned potential) used 8.1 vCPU-hours.", "A calculation may also rest on runs that weren't added for it.", "Its runs, timed or not, include those on its pure end members."]}}